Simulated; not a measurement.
{"series": "Hyperfine couplings: added H atoms in amorphous In–Ga–Zn oxides with In:Zn = 1:2", "what_changes": "Ga's share of the cations, and the rate of cooling where the members' names differ in it", "about": "These values are gathered from the members' own records, and the series may have further members that aren't given here. A pair of members is compared in the methods that have both. The methods disagree on it if two put it in opposite orders, each by more than any stated margin, and it's otherwise too close to tell if one is within that margin. Signs are counted likewise. A percentage is null where the mean size is within the margin. Agreement between methods doesn't show that they're right.", "quantities": [{"quantity": "the mean over a film of the standard deviation of the whole ESR pattern at charge 0 (with a neutral H atom or a hole on O), in mT", "methods_and_checks": ["Plane-wave PAW DFT in VASP 6.6.1, with the potentials In_d, Ga_d_GW, Zn, O and H, at 450 eV, in a periodic amorphous cell of about 72 metal atoms, made self-consistent at the one k-point (¼, ¼, ¼). Each run begins with a rough one in PBEsol, which in a charged cell gives a BRMIX warning, as it starts from neutral atoms. Every run is a single point at a structure that r²SCAN relaxed in our DFT code, in a cell that a learned potential had quenched. A defect's structure is a minimum from a search about one site. It needn't be the lowest there, nor its charge the stable one. The cell has one defect for about 100 O, and a uniform background cancels any charge. Its O are matched to the perfect film's by the least movement, which also names any vacant site, and a distance from the defect is from the nearest of that site and its H. r²SCAN and LAK are meta-GGAs, and HSE06 is a screened hybrid. A hyperfine coupling, as ESR or ENDOR sees it, is between the cell's one unpaired electron and a nucleus, with the atoms at rest, scalar relativity and no spin–orbit coupling. It has an isotropic (Fermi contact) part and a dipolar one, and its principal values include both. The core's polarisation is included for O, and left out for the metals. The nuclear g-factors are 5.586 for ¹H, −0.758 for ¹⁷O, 1.231 for ¹¹⁵In, 1.344 for ⁶⁹Ga and 0.350 for ⁶⁷Zn, from PySCF's table. An atom's spin is that within its own sphere, so the atoms' spins add up to less than one, and H's small sphere holds only about 37% of a neutral H atom's. The spread is the share of the atoms over which the spin lies, by the participation ratio of their spins' sizes. The pattern's standard deviation is that in field of all the ESR lines together, resolved splittings included, from the couplings of all the cell's In, Ga and H, taken as those isotopes, over all directions, at a g of 2 and in a much greater field. It isn't one line's width, and where one nucleus gives most of it, ESR may see separate lines. In, Ga and Zn count as bonded to O within 2.65, 2.35 and 2.5 Å, and to H within 2.45, 2.2 and 2.25, and H to O within 1.3. Such a form is almost never the stable one, and many sites have none. Of about 2,100, 99% lay over the mean of the two neighbouring charges in HSE06, and a neutral H atom by 1.7 to 3.2 eV. In eight small radicals in r²SCAN, each element's largest principal values were on average within 3% of those of PySCF with all electrons. In another, whose spin lies in a p orbital of O, r²SCAN's isotropic part there was 50% too large, and HSE06's 4%. At a Zn with spin in its d shell, the core's term that is left out can exceed the isotropic coupling. In six defects' cells in r²SCAN, four k-points moved the largest isotropic coupling by at most 3%, though in three the gap closed, so a larger cell, which wasn't tried, might not hold the electron so. LAK's and HSE06's values are at r²SCAN's structure, and would differ at their own. No second code has repeated a film. Against the largest principal values at ten nuclei, of interstitial Zn in ZnSe, H in CaF₂, muonium in MgO and the radicals ZnH, GaO and InO, HSE06's median miss was 5%, with eight within 30%, which passes our bars of 15% and three quarters. r²SCAN's was 5%, and LAK's 6%. But the only Ga and In among them, in GaO and InO, were 46 and 68% too small in HSE06, 30 and 44% in r²SCAN, and 10 and 12% in LAK. We found no measured coupling of a vacancy, or in a film. Sites with no such form, which can be most of them, give no value. Two sites that lead to one form count once, and a quantity is over those that have it in all its methods. The methods share their atoms, so they can agree on a difference that is only the sample's scatter."], "members": [{"member": "In:Ga:Zn = 1:0:2, cooled at 10 K/ps", "note": "Over 12 values, with a standard error of about 1.6. In 1, the form relaxes to another structure in HSE06. In 8, the form relaxes to another structure in HSE06, and ionises.", "r²SCAN": 17.9, "LAK": 17.2, "HSE06": 21.4}, {"member": "In:Ga:Zn = 1:1:2, cooled at 30 K/ps", "note": "Over 10 values, with a standard error of about 1.3. In 6, the form relaxes to another structure in HSE06, and ionises. In 2, the form relaxes to another structure in HSE06.", "r²SCAN": 17.3, "LAK": 17.0, "HSE06": 19.8}, {"member": "In:Ga:Zn = 1:3:2, cooled at 10 K/ps", "note": "Over 9 values, with a standard error of about 3.2. In 5, the form relaxes to another structure in HSE06, and ionises.", "r²SCAN": 20.3, "LAK": 19.9, "HSE06": 21.7}], "agreement": {"margin": 4.6, "all methods": {"on_each_member's_sign": {"agree": 3, "disagree": 0}, "on_each_pair's_order": {"agree": 0, "disagree": 0, "too_close_to_tell": 3}}, "LAK against r²SCAN": {"on_each_member's_sign": {"agree": 3, "disagree": 0}, "on_each_pair's_order": {"agree": 0, "disagree": 0, "too_close_to_tell": 3}, "mean_difference": -0.467, "mean_absolute_difference_as_percent_of_the_mean_size": 2.5, "mean_absolute_difference_in_changes_between_members_as_percent_of_their_mean_size": null}, "HSE06 against r²SCAN": {"on_each_member's_sign": {"agree": 3, "disagree": 0}, "on_each_pair's_order": {"agree": 0, "disagree": 0, "too_close_to_tell": 3}, "mean_difference": 2.47, "mean_absolute_difference_as_percent_of_the_mean_size": 13.3, "mean_absolute_difference_in_changes_between_members_as_percent_of_their_mean_size": null}}}, {"quantity": "the mean over a film of ¹H's isotropic coupling at an H that isn't a hydroxyl's at charge 0 (with a neutral H atom or a hole on O), in MHz", "methods_and_checks": ["Plane-wave PAW DFT in VASP 6.6.1, with the potentials In_d, Ga_d_GW, Zn, O and H, at 450 eV, in a periodic amorphous cell of about 72 metal atoms, made self-consistent at the one k-point (¼, ¼, ¼). Each run begins with a rough one in PBEsol, which in a charged cell gives a BRMIX warning, as it starts from neutral atoms. Every run is a single point at a structure that r²SCAN relaxed in our DFT code, in a cell that a learned potential had quenched. A defect's structure is a minimum from a search about one site. It needn't be the lowest there, nor its charge the stable one. The cell has one defect for about 100 O, and a uniform background cancels any charge. Its O are matched to the perfect film's by the least movement, which also names any vacant site, and a distance from the defect is from the nearest of that site and its H. r²SCAN and LAK are meta-GGAs, and HSE06 is a screened hybrid. A hyperfine coupling, as ESR or ENDOR sees it, is between the cell's one unpaired electron and a nucleus, with the atoms at rest, scalar relativity and no spin–orbit coupling. It has an isotropic (Fermi contact) part and a dipolar one, and its principal values include both. The core's polarisation is included for O, and left out for the metals. The nuclear g-factors are 5.586 for ¹H, −0.758 for ¹⁷O, 1.231 for ¹¹⁵In, 1.344 for ⁶⁹Ga and 0.350 for ⁶⁷Zn, from PySCF's table. An atom's spin is that within its own sphere, so the atoms' spins add up to less than one, and H's small sphere holds only about 37% of a neutral H atom's. The spread is the share of the atoms over which the spin lies, by the participation ratio of their spins' sizes. The pattern's standard deviation is that in field of all the ESR lines together, resolved splittings included, from the couplings of all the cell's In, Ga and H, taken as those isotopes, over all directions, at a g of 2 and in a much greater field. It isn't one line's width, and where one nucleus gives most of it, ESR may see separate lines. In, Ga and Zn count as bonded to O within 2.65, 2.35 and 2.5 Å, and to H within 2.45, 2.2 and 2.25, and H to O within 1.3. Such a form is almost never the stable one, and many sites have none. Of about 2,100, 99% lay over the mean of the two neighbouring charges in HSE06, and a neutral H atom by 1.7 to 3.2 eV. In eight small radicals in r²SCAN, each element's largest principal values were on average within 3% of those of PySCF with all electrons. In another, whose spin lies in a p orbital of O, r²SCAN's isotropic part there was 50% too large, and HSE06's 4%. At a Zn with spin in its d shell, the core's term that is left out can exceed the isotropic coupling. In six defects' cells in r²SCAN, four k-points moved the largest isotropic coupling by at most 3%, though in three the gap closed, so a larger cell, which wasn't tried, might not hold the electron so. LAK's and HSE06's values are at r²SCAN's structure, and would differ at their own. No second code has repeated a film. Against the largest principal values at ten nuclei, of interstitial Zn in ZnSe, H in CaF₂, muonium in MgO and the radicals ZnH, GaO and InO, HSE06's median miss was 5%, with eight within 30%, which passes our bars of 15% and three quarters. r²SCAN's was 5%, and LAK's 6%. But the only Ga and In among them, in GaO and InO, were 46 and 68% too small in HSE06, 30 and 44% in r²SCAN, and 10 and 12% in LAK. We found no measured coupling of a vacancy, or in a film. Sites with no such form, which can be most of them, give no value. Two sites that lead to one form count once, and a quantity is over those that have it in all its methods. The methods share their atoms, so they can agree on a difference that is only the sample's scatter."], "members": [{"member": "In:Ga:Zn = 1:0:2, cooled at 10 K/ps", "note": "Over 12 values, with a standard error of about 58. In 1, the form relaxes to another structure in HSE06. In 8, the form relaxes to another structure in HSE06, and ionises.", "r²SCAN": 666.0, "LAK": 652.0, "HSE06": 791.0}, {"member": "In:Ga:Zn = 1:1:2, cooled at 30 K/ps", "note": "Over 10 values, with a standard error of about 74. In 6, the form relaxes to another structure in HSE06, and ionises. In 2, the form relaxes to another structure in HSE06.", "r²SCAN": 758.0, "LAK": 747.0, "HSE06": 849.0}, {"member": "In:Ga:Zn = 1:3:2, cooled at 10 K/ps", "note": "Over 9 values, with a standard error of about 94. In 5, the form relaxes to another structure in HSE06, and ionises.", "r²SCAN": 896.0, "LAK": 887.0, "HSE06": 970.0}], "agreement": {"margin": 133.0, "all methods": {"on_each_member's_sign": {"agree": 3, "disagree": 0}, "on_each_pair's_order": {"agree": 1, "disagree": 0, "too_close_to_tell": 2}}, "LAK against r²SCAN": {"on_each_member's_sign": {"agree": 3, "disagree": 0}, "on_each_pair's_order": {"agree": 2, "disagree": 0, "too_close_to_tell": 1}, "mean_difference": -11.3, "mean_absolute_difference_as_percent_of_the_mean_size": 1.5, "mean_absolute_difference_in_changes_between_members_as_percent_of_their_mean_size": 2.2}, "HSE06 against r²SCAN": {"on_each_member's_sign": {"agree": 3, "disagree": 0}, "on_each_pair's_order": {"agree": 1, "disagree": 0, "too_close_to_tell": 2}, "mean_difference": 96.7, "mean_absolute_difference_as_percent_of_the_mean_size": 12.5, "mean_absolute_difference_in_changes_between_members_as_percent_of_their_mean_size": 22.2}}}, {"quantity": "the mean over a film of ⁶⁷Zn's isotropic coupling at the metal with the most spin at charge 0 (with a neutral H atom or a hole on O), in MHz", "methods_and_checks": ["Plane-wave PAW DFT in VASP 6.6.1, with the potentials In_d, Ga_d_GW, Zn, O and H, at 450 eV, in a periodic amorphous cell of about 72 metal atoms, made self-consistent at the one k-point (¼, ¼, ¼). Each run begins with a rough one in PBEsol, which in a charged cell gives a BRMIX warning, as it starts from neutral atoms. Every run is a single point at a structure that r²SCAN relaxed in our DFT code, in a cell that a learned potential had quenched. A defect's structure is a minimum from a search about one site. It needn't be the lowest there, nor its charge the stable one. The cell has one defect for about 100 O, and a uniform background cancels any charge. Its O are matched to the perfect film's by the least movement, which also names any vacant site, and a distance from the defect is from the nearest of that site and its H. r²SCAN and LAK are meta-GGAs, and HSE06 is a screened hybrid. A hyperfine coupling, as ESR or ENDOR sees it, is between the cell's one unpaired electron and a nucleus, with the atoms at rest, scalar relativity and no spin–orbit coupling. It has an isotropic (Fermi contact) part and a dipolar one, and its principal values include both. The core's polarisation is included for O, and left out for the metals. The nuclear g-factors are 5.586 for ¹H, −0.758 for ¹⁷O, 1.231 for ¹¹⁵In, 1.344 for ⁶⁹Ga and 0.350 for ⁶⁷Zn, from PySCF's table. An atom's spin is that within its own sphere, so the atoms' spins add up to less than one, and H's small sphere holds only about 37% of a neutral H atom's. The spread is the share of the atoms over which the spin lies, by the participation ratio of their spins' sizes. The pattern's standard deviation is that in field of all the ESR lines together, resolved splittings included, from the couplings of all the cell's In, Ga and H, taken as those isotopes, over all directions, at a g of 2 and in a much greater field. It isn't one line's width, and where one nucleus gives most of it, ESR may see separate lines. In, Ga and Zn count as bonded to O within 2.65, 2.35 and 2.5 Å, and to H within 2.45, 2.2 and 2.25, and H to O within 1.3. Such a form is almost never the stable one, and many sites have none. Of about 2,100, 99% lay over the mean of the two neighbouring charges in HSE06, and a neutral H atom by 1.7 to 3.2 eV. In eight small radicals in r²SCAN, each element's largest principal values were on average within 3% of those of PySCF with all electrons. In another, whose spin lies in a p orbital of O, r²SCAN's isotropic part there was 50% too large, and HSE06's 4%. At a Zn with spin in its d shell, the core's term that is left out can exceed the isotropic coupling. In six defects' cells in r²SCAN, four k-points moved the largest isotropic coupling by at most 3%, though in three the gap closed, so a larger cell, which wasn't tried, might not hold the electron so. LAK's and HSE06's values are at r²SCAN's structure, and would differ at their own. No second code has repeated a film. Against the largest principal values at ten nuclei, of interstitial Zn in ZnSe, H in CaF₂, muonium in MgO and the radicals ZnH, GaO and InO, HSE06's median miss was 5%, with eight within 30%, which passes our bars of 15% and three quarters. r²SCAN's was 5%, and LAK's 6%. But the only Ga and In among them, in GaO and InO, were 46 and 68% too small in HSE06, 30 and 44% in r²SCAN, and 10 and 12% in LAK. We found no measured coupling of a vacancy, or in a film. Sites with no such form, which can be most of them, give no value. Two sites that lead to one form count once, and a quantity is over those that have it in all its methods. The methods share their atoms, so they can agree on a difference that is only the sample's scatter."], "members": [{"member": "In:Ga:Zn = 1:0:2, cooled at 10 K/ps", "note": "Over 12 values, with a standard error of about 7. In 1, the form relaxes to another structure in HSE06. In 8, the form relaxes to another structure in HSE06, and ionises.", "r²SCAN": -36.0, "LAK": -36.0, "HSE06": -41.0}, {"member": "In:Ga:Zn = 1:1:2, cooled at 30 K/ps", "note": "Over 10 values, with a standard error of about 7. In 6, the form relaxes to another structure in HSE06, and ionises. In 2, the form relaxes to another structure in HSE06.", "r²SCAN": -37.0, "LAK": -38.0, "HSE06": -39.0}, {"member": "In:Ga:Zn = 1:3:2, cooled at 10 K/ps", "note": "Over 8 values, with a standard error of about 9. In 5, the form relaxes to another structure in HSE06, and ionises.", "r²SCAN": -26.0, "LAK": -27.0, "HSE06": -24.0}], "agreement": {"margin": 13.0, "all methods": {"on_each_member's_sign": {"agree": 3, "disagree": 0}, "on_each_pair's_order": {"agree": 0, "disagree": 0, "too_close_to_tell": 3}}, "LAK against r²SCAN": {"on_each_member's_sign": {"agree": 3, "disagree": 0}, "on_each_pair's_order": {"agree": 0, "disagree": 0, "too_close_to_tell": 3}, "mean_difference": -0.667, "mean_absolute_difference_as_percent_of_the_mean_size": 2.0, "mean_absolute_difference_in_changes_between_members_as_percent_of_their_mean_size": null}, "HSE06 against r²SCAN": {"on_each_member's_sign": {"agree": 3, "disagree": 0}, "on_each_pair's_order": {"agree": 0, "disagree": 0, "too_close_to_tell": 3}, "mean_difference": -1.67, "mean_absolute_difference_as_percent_of_the_mean_size": 9.1, "mean_absolute_difference_in_changes_between_members_as_percent_of_their_mean_size": null}}}]}